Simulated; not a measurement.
{"molecule": "PhCF3", "what": "The cross section and rate for the ionisation of trifluoromethylbenzene by electrons, with its polarisability, in the gas", "formula": "C7H5F3", "smiles": "FC(F)(F)c1ccccc1", "about": "Each species is calculated as one molecule in vacuum, in its lowest form found. Molecules are chosen to fill series, and some have never been made.", "series": ["The ions of the benzenes PhX, in the gas"], "method": {"structure": "The lowest form found of the neutral, a singlet, from starts that the learned potential OrbMol-v2 proposed. It was relaxed in ωB97X-D3(BJ), in PySCF.", "cross_section": "The binary-encounter-Bethe (BEB) model of Kim and Rudd (Phys. Rev. A 50, 3954), a formula with no fitted constant, on the binding and kinetic energies of Hartree–Fock orbitals from PySCF 2.15.1. Those are in def2-TZVP. The level with the largest share (98%) of the orbital that ωB97X-D3(BJ)'s ion lacks is moved to ωB97M-V's vertical ionisation energy, as is any that lies above that, and the others keep Hartree–Fock's energies, which are often too deep. The rates depend strongly on those levels, so they're rougher than the peak. It's the total over all the ions that a collision gives, but leaves out excitation followed by autoionisation. Orbitals of like energies are listed together.", "on_G₀W₀'s_levels": "The same sum, on ωB97X-D3(BJ)'s orbitals in that basis, with their binding energies from PySCF's G₀W₀ (density-fitted, by analytic continuation), and with no level moved. Each estimates a band of the photoelectron spectrum, without spin–orbit coupling, though beyond about 20 eV a real band often breaks up into satellites. Levels that DFT puts deeper than 40 eV only keep DFT's energies, and are marked so. A level's make-up is Löwdin's, in the free atoms' orbitals.", "dipole_and_polarisability": "ωB97M-V without its VV10 term, in PySCF, with all electrons in x2c-TZVPPall and diffuse functions. The polarisability is the electronic part alone, from the dipole in small static fields."}, "checks_against_measurements": ["On 13 measured peak cross sections of main-group molecules (etchants, CO2 and halides of Si, Ga, Ge and Sn), BEB on Hartree–Fock's levels is off by a mean of 1.54 Å² (20.6%), and it misses the limits that were set beforehand (20% in values, 50% in their differences, and 85% of those with the right sign). Its mean signed error is -9.8%, and its largest is 3.71 Å². Its differences between related molecules are 38% off, and 10 of the 11 that are clearly not zero have the right sign. On those 13, BEB on G₀W₀'s levels is off by 22.7%, and misses the limits too. On 7 more (alcohols, oxides of nitrogen and C2H2), which are too few to judge, the two are off by 12.5% and 20.6%, or 16.1% and 19.5% with a rough value for SiMe4.", "The rates, and the cross sections away from the peak, aren't checked.", "On 240 measured photoelectron bands up to 20 eV, of 50 small closed-shell molecules with no metal (matched in order), G₀W₀ is off by a mean of 0.24 eV (1.6%) and at most 1.0 eV, which passes the limit of 3% that was set beforehand. On 58 measured first bands of closed shells, many with heavy atoms, G₀W₀ is off by a mean of 0.15 eV (1.3%) and at most 0.5 eV, which passes the limit of 3% that was set beforehand. Radicals' aren't checked.", "On 16 measured polarisabilities (of hydrides, halides, three metallocenes and OsO4), ωB97M-V is off by a mean of 0.31 Å³ (3.6%), which passes the limit of 6% that was set beforehand, as do its trends. Its mean signed error is -2.2%, and its largest is 0.93 Å³. Its differences between related molecules are 11% off, and 23 of the 23 that are clearly not zero have the right sign."], "vertical_ionisation_energy_eV": {"ωB97M-V": 9.77, "PBE0-D3(BJ)": 9.73, "r²SCAN-D4": 9.67, "B2GP-PLYP-D3(BJ)": 9.85, "CCSD(T)": 9.93}, "Hartree–Fock_orbitals_[binding_eV,kinetic_eV,electrons]": [[9.7, 28.1, 2, "moved to the ionisation energy"], [9.9, 30.3, 2], [14.1, 37.8, 2], [14.2, 45.2, 2], [14.3, 26.0, 2], [16.0, 52.5, 2], [16.5, 35.1, 2], [17.4, 49.5, 2], [17.5, 93.9, 2], [17.7, 43.9, 2], [18.0, 86.5, 4], [19.2, 59.6, 4], [19.2, 82.3, 2], [21.4, 48.0, 2], [22.1, 72.7, 4], [23.3, 43.8, 2], [23.5, 53.9, 2], [26.2, 66.9, 2], [28.2, 42.4, 2], [29.1, 47.6, 2], [32.1, 40.3, 2], [44.2, 105.2, 4], [46.8, 91.2, 2], [306.4, 435.9, 12], [313.1, 436.5, 2], [716.5, 1013.4, 6]], "BEB_cross_section_Å²": {"10 eV": 0.0469, "12 eV": 0.642, "15 eV": 1.59, "20 eV": 3.93, "30 eV": 8.62, "50 eV": 13.4, "70 eV": 15.0, "100 eV": 15.3, "200 eV": 13.0, "500 eV": 8.06, "1000 eV": 5.01}, "its_peak": {"eV": 90, "Å²": 15.4}, "BEB_rate_coefficient_for_Maxwellian_electrons_m³_per_s": {"kT = 2 eV": {"value": 3e-16, "with_the_methods'_highest_and_lowest_ionisation_energies": [2.8e-16, 3.1e-16]}, "kT = 3 eV": {"value": 2.3e-15, "with_the_methods'_highest_and_lowest_ionisation_energies": [2.3e-15, 2.4e-15]}, "kT = 5 eV": {"value": 1.5e-14, "with_the_methods'_highest_and_lowest_ionisation_energies": [1.5e-14, 1.6e-14]}, "kT = 10 eV": {"value": 8.7e-14, "with_the_methods'_highest_and_lowest_ionisation_energies": [8.6e-14, 8.8e-14]}}, "on_G₀W₀'s_levels": {"G₀W₀_levels_[binding_eV,kinetic_eV,electrons,make-up]": [[9.9, 31.9, 4, "96% C 2p"], [12.8, 51.0, 2, "64% C 2p"], [12.9, 38.9, 2, "69% C 2p, 29% H 1s"], [13.2, 32.8, 2, "85% C 2p"], [14.4, 58.0, 2, "47% C 2p, 37% F 2p"], [15.0, 95.8, 2, "99% F 2p"], [15.1, 76.0, 2, "69% F 2p, 24% C 2p"], [15.4, 45.8, 2, "57% C 2p, 21% F 2p"], [15.5, 86.0, 2, "90% F 2p"], [16.0, 55.1, 2, "45% C 2p, 35% F 2p"], [16.0, 62.2, 2, "49% F 2p, 32% C 2p"], [16.5, 64.1, 2, "56% F 2p, 39% C 2p"], [16.6, 74.2, 2, "79% F 2p"], [17.3, 39.5, 2, "47% C 2p, 24% H 1s"], [19.0, 41.1, 2, "55% C 2p"], [19.9, 74.4, 4, "69% F 2p"], [20.5, 43.2, 2, "49% C 2p, 26% C 2s"], [20.8, 54.6, 2, "42% C 2p, 28% F 2p"], [23.0, 68.4, 2, "34% F 2p, 28% C 2s"], [24.1, 43.2, 2, "59% C 2s, 28% C 2p"], [25.8, 48.2, 2, "53% C 2s, 30% C 2p"], [27.2, 40.9, 2, "71% C 2s"], [37.8, 105.6, 4, "82% F 2s"], [40.5, 89.5, 2, "68% F 2s, 20% C 2s"], [280.3, 435.4, 12, "99% C 1s", "DFT's"], [286.5, 435.9, 2, "99% C 1s", "DFT's"], [674.6, 1012.8, 6, "100% F 1s", "DFT's"]], "BEB_cross_section_Å²": {"10 eV": 0.0398, "12 eV": 0.603, "15 eV": 1.78, "20 eV": 4.88, "30 eV": 10.4, "50 eV": 15.7, "70 eV": 17.4, "100 eV": 17.6, "200 eV": 14.8, "500 eV": 9.11, "1000 eV": 5.64}, "its_peak": {"eV": 87, "Å²": 17.7}, "BEB_rate_coefficient_for_Maxwellian_electrons_m³_per_s": {"kT = 2 eV": 3.2e-16, "kT = 3 eV": 2.7e-15, "kT = 5 eV": 1.8e-14, "kT = 10 eV": 1e-13}, "agreement": "Its first level, at 9.81 eV, is within 1% of ωB97M-V's vertical ionisation energy. Its peak is 15% above that on Hartree–Fock's levels, and its rate at kT = 3 eV is 14% above theirs."}, "in_ωB97M-V": {"dipole_moment_D": 2.86, "mean_polarisability_Å³": 12.4}, "atoms_in_ωB97X-D3(BJ)_Å": "F 0.000 0.000 0.000; C 0.591 -1.034 0.636; F 0.072 -2.167 0.123; F 0.195 -0.970 1.928; C 2.096 -0.984 0.514; C 2.749 0.244 0.662; C 4.140 0.299 0.591; C 4.876 -0.869 0.373; C 4.221 -2.092 0.225; C 2.828 -2.153 0.297; H 2.167 1.154 0.828; H 4.653 1.258 0.705; H 5.967 -0.824 0.317; H 4.795 -3.005 0.051; H 2.310 -3.107 0.180", "run_times": ["ωB97X-D3(BJ) relaxations of a neutral species, with its vibrations, and its single points in four functionals and with spin–orbit coupling, and its ions at that structure, its Hartree–Fock orbitals and its dipole in small fields, in PySCF (15 atoms): 764 s on 8 vCPUs (AMD EPYC).", "ωB97X-D3(BJ) single points of a neutral and its cation, with the neutral's Hartree–Fock orbitals and G0W0 levels, in PySCF (15 atoms): 89 s on 8 vCPUs (Intel Xeon)."]}